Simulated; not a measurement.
{"series": "v_Mo in monolayer MoS₂", "what_changes": "the biaxial strain", "about": "These values are gathered from the members' own records, and the series may have further members that aren't given here. A pair of members is compared in the methods that have both. The methods disagree on it if two put it in opposite orders, each by more than any stated margin, and it's otherwise too close to tell if one is within that margin. Signs are counted likewise. A percentage is null where the mean size is within the margin. Agreement between methods doesn't show that they're right.", "quantities": [{"quantity": "the neutral defect's formation energy, with every element from its own phase, in eV", "methods_and_checks": ["Plane-wave DFT, of single defects or pairs in free-standing monolayers, in cells of 72 to 252 sites at Γ, with no spin–orbit coupling. Each charge's lowest shape and spin was searched for, and charged cells are corrected to a lone defect. HSE06, r²SCAN+rVV10 and rev-vdW-DF2 are relaxed on their own lattices. The screened hybrid, whose exact exchange follows the sheet's screening, is a single point on HSE06's structure. X_Y is X on a site of Y, v a vacancy, ad an adatom and i an interstitial. The levels missed their lab check, by about 15% of the gap against 12 that were measured on substrates, and ordered those no better than chance. HSE06's type of doping was right in 24 of 26 cases. No formation energy was checked against a measurement."], "members": [{"member": "-2%", "note": "At the charge 0, r²SCAN+rVV10 has another shape or spin than HSE06, and rev-vdW-DF2 starts from that.", "HSE06": 8.22, "r²SCAN+rVV10": 7.55, "rev-vdW-DF2": 7.1}, {"member": "0%", "note": "At the charge 0, r²SCAN+rVV10 has another shape or spin than HSE06, and rev-vdW-DF2 starts from that.", "HSE06": 8.03, "r²SCAN+rVV10": 7.51, "rev-vdW-DF2": 7.11}, {"member": "+2%", "HSE06": 7.51, "r²SCAN+rVV10": 7.11, "rev-vdW-DF2": 6.87}, {"member": "+4%", "note": "At the charge 0, r²SCAN+rVV10 has another shape or spin than HSE06, and rev-vdW-DF2 starts from that.", "HSE06": 6.47, "r²SCAN+rVV10": 6.38, "rev-vdW-DF2": 6.35}], "agreement": {"margin": 0.1, "all methods": {"on_each_member's_sign": {"agree": 4, "disagree": 0}, "on_each_pair's_order": {"agree": 5, "disagree": 0, "too_close_to_tell": 1}}, "r²SCAN+rVV10 against HSE06": {"on_each_member's_sign": {"agree": 4, "disagree": 0}, "on_each_pair's_order": {"agree": 5, "disagree": 0, "too_close_to_tell": 1}, "mean_difference": -0.42, "mean_absolute_difference_as_percent_of_the_mean_size": 5.6, "mean_absolute_difference_in_changes_between_members_as_percent_of_their_mean_size": 32.2}, "rev-vdW-DF2 against HSE06": {"on_each_member's_sign": {"agree": 4, "disagree": 0}, "on_each_pair's_order": {"agree": 5, "disagree": 0, "too_close_to_tell": 1}, "mean_difference": -0.7, "mean_absolute_difference_as_percent_of_the_mean_size": 9.3, "mean_absolute_difference_in_changes_between_members_as_percent_of_their_mean_size": 56.8}}}, {"quantity": "the (+1/0) level, in eV above the middle of each method's own gap", "methods_and_checks": ["Plane-wave DFT, of single defects or pairs in free-standing monolayers, in cells of 72 to 252 sites at Γ, with no spin–orbit coupling. Each charge's lowest shape and spin was searched for, and charged cells are corrected to a lone defect. HSE06, r²SCAN+rVV10 and rev-vdW-DF2 are relaxed on their own lattices. The screened hybrid, whose exact exchange follows the sheet's screening, is a single point on HSE06's structure. X_Y is X on a site of Y, v a vacancy, ad an adatom and i an interstitial. The levels missed their lab check, by about 15% of the gap against 12 that were measured on substrates, and ordered those no better than chance. HSE06's type of doping was right in 24 of 26 cases. No formation energy was checked against a measurement."], "members": [{"member": "-2%", "note": "HSE06's gap is 2.50 eV. At the charge 0, r²SCAN+rVV10 has another shape or spin than HSE06, and rev-vdW-DF2 starts from that.", "HSE06": -1.1, "screened hybrid": -0.91, "r²SCAN+rVV10": -0.99, "rev-vdW-DF2": -0.95}, {"member": "0%", "note": "HSE06's gap is 2.22 eV. At the charge +1, r²SCAN+rVV10 has another shape or spin than HSE06, and rev-vdW-DF2 starts from that. At the charge 0, r²SCAN+rVV10 has another shape or spin than HSE06, and rev-vdW-DF2 starts from that.", "HSE06": -1.08, "screened hybrid": -1.03, "r²SCAN+rVV10": -0.93, "rev-vdW-DF2": -0.92}, {"member": "+2%", "note": "HSE06's gap is 1.75 eV. At the charge +1, r²SCAN+rVV10 has another shape or spin than HSE06, and rev-vdW-DF2 starts from that.", "HSE06": -0.81, "screened hybrid": -1.01, "r²SCAN+rVV10": -0.96, "rev-vdW-DF2": -0.94}, {"member": "+4%", "note": "HSE06's gap is 1.29 eV. At the charge +1, r²SCAN+rVV10 has another shape or spin than HSE06, and rev-vdW-DF2 starts from that. At the charge 0, r²SCAN+rVV10 has another shape or spin than HSE06, and rev-vdW-DF2 starts from that. At the charge +1 the carrier is lower when spread over the cell in r²SCAN+rVV10, where a higher state that holds it is counted.", "HSE06": -0.61, "screened hybrid": -0.78, "r²SCAN+rVV10": -0.85, "rev-vdW-DF2": -0.86}], "agreement": {"margin": 0.1, "all methods": {"on_each_member's_sign": {"agree": 4, "disagree": 0}, "on_each_pair's_order": {"agree": 0, "disagree": 0, "too_close_to_tell": 6}}, "screened hybrid against HSE06": {"on_each_member's_sign": {"agree": 4, "disagree": 0}, "on_each_pair's_order": {"agree": 3, "disagree": 0, "too_close_to_tell": 3}, "mean_difference": -0.0325, "mean_absolute_difference_as_percent_of_the_mean_size": 16.9, "mean_absolute_difference_in_changes_between_members_as_percent_of_their_mean_size": 79.9}, "r²SCAN+rVV10 against HSE06": {"on_each_member's_sign": {"agree": 4, "disagree": 0}, "on_each_pair's_order": {"agree": 2, "disagree": 0, "too_close_to_tell": 4}, "mean_difference": -0.0325, "mean_absolute_difference_as_percent_of_the_mean_size": 18.1, "mean_absolute_difference_in_changes_between_members_as_percent_of_their_mean_size": 82.2}, "rev-vdW-DF2 against HSE06": {"on_each_member's_sign": {"agree": 4, "disagree": 0}, "on_each_pair's_order": {"agree": 0, "disagree": 0, "too_close_to_tell": 6}, "mean_difference": -0.0175, "mean_absolute_difference_as_percent_of_the_mean_size": 19.2, "mean_absolute_difference_in_changes_between_members_as_percent_of_their_mean_size": 86.8}}}, {"quantity": "the (0/-1) level, in eV above the middle of each method's own gap", "methods_and_checks": ["Plane-wave DFT, of single defects or pairs in free-standing monolayers, in cells of 72 to 252 sites at Γ, with no spin–orbit coupling. Each charge's lowest shape and spin was searched for, and charged cells are corrected to a lone defect. HSE06, r²SCAN+rVV10 and rev-vdW-DF2 are relaxed on their own lattices. The screened hybrid, whose exact exchange follows the sheet's screening, is a single point on HSE06's structure. X_Y is X on a site of Y, v a vacancy, ad an adatom and i an interstitial. The levels missed their lab check, by about 15% of the gap against 12 that were measured on substrates, and ordered those no better than chance. HSE06's type of doping was right in 24 of 26 cases. No formation energy was checked against a measurement."], "members": [{"member": "-2%", "note": "HSE06's gap is 2.50 eV. At the charge 0, r²SCAN+rVV10 has another shape or spin than HSE06, and rev-vdW-DF2 starts from that. At the charge -1, r²SCAN+rVV10 has another shape or spin than HSE06, and rev-vdW-DF2 starts from that.", "HSE06": 0.06, "screened hybrid": 0.12, "r²SCAN+rVV10": 0.14, "rev-vdW-DF2": 0.23}, {"member": "0%", "note": "HSE06's gap is 2.22 eV. At the charge 0, r²SCAN+rVV10 has another shape or spin than HSE06, and rev-vdW-DF2 starts from that.", "HSE06": 0.07, "screened hybrid": 0.12, "r²SCAN+rVV10": 0.1, "rev-vdW-DF2": 0.19}, {"member": "+2%", "note": "HSE06's gap is 1.75 eV.", "HSE06": 0.07, "screened hybrid": 0.05, "r²SCAN+rVV10": 0.02, "rev-vdW-DF2": 0.05}, {"member": "+4%", "note": "HSE06's gap is 1.29 eV. At the charge 0, r²SCAN+rVV10 has another shape or spin than HSE06, and rev-vdW-DF2 starts from that. At the charge -1, r²SCAN+rVV10 has another shape or spin than HSE06, and rev-vdW-DF2 starts from that.", "HSE06": 0.2, "screened hybrid": 0.18, "r²SCAN+rVV10": 0.13, "rev-vdW-DF2": 0.04}], "agreement": {"margin": 0.1, "all methods": {"on_each_member's_sign": {"agree": 0, "disagree": 0, "too_close_to_tell": 4}, "on_each_pair's_order": {"agree": 0, "disagree": 2, "too_close_to_tell": 4}}, "screened hybrid against HSE06": {"on_each_member's_sign": {"agree": 1, "disagree": 0, "too_close_to_tell": 3}, "on_each_pair's_order": {"agree": 1, "disagree": 0, "too_close_to_tell": 5}, "mean_difference": 0.0175, "mean_absolute_difference_as_percent_of_the_mean_size": null, "mean_absolute_difference_in_changes_between_members_as_percent_of_their_mean_size": null}, "r²SCAN+rVV10 against HSE06": {"on_each_member's_sign": {"agree": 1, "disagree": 0, "too_close_to_tell": 3}, "on_each_pair's_order": {"agree": 1, "disagree": 0, "too_close_to_tell": 5}, "mean_difference": -0.0025, "mean_absolute_difference_as_percent_of_the_mean_size": null, "mean_absolute_difference_in_changes_between_members_as_percent_of_their_mean_size": null}, "rev-vdW-DF2 against HSE06": {"on_each_member's_sign": {"agree": 0, "disagree": 0, "too_close_to_tell": 4}, "on_each_pair's_order": {"agree": 0, "disagree": 2, "too_close_to_tell": 4}, "mean_difference": 0.0275, "mean_absolute_difference_as_percent_of_the_mean_size": null, "mean_absolute_difference_in_changes_between_members_as_percent_of_their_mean_size": null}}}]}